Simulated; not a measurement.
{"film": "amorphous In–Zn oxide (In:Zn = 1:5)", "defect": "one H in an oxygen vacancy", "method": "Plane-wave PAW DFT in VASP 6.6.1, with the potentials In_d, Ga_d_GW, Zn, O and H, at 450 eV, in a periodic amorphous cell of about 72 metal atoms, made self-consistent at the one k-point (¼, ¼, ¼). Each run begins with a rough one in PBEsol, which in a charged cell gives a BRMIX warning, as it starts from neutral atoms. Every run is a single point at a structure that r²SCAN relaxed in our DFT code, in a cell that a learned potential had quenched. A defect's structure is a minimum from a search about one site. It needn't be the lowest there, nor its charge the stable one. The cell has one defect for about 100 O, and a uniform background cancels any charge. Its O are matched to the perfect film's by the least movement, which also names any vacant site, and a distance from the defect is from the nearest of that site and its H. r²SCAN and LAK are meta-GGAs, and HSE06 is a screened hybrid. A shift is a core electron's binding energy, as XPS sees it, less its element's mean in the perfect cell. An initial-state shift has no hole, and is that of the depth of r²SCAN's 1s level, for the metals too. A shift with the hole comes from the cost in total energy of taking an electron from one atom's O 1s, In 3d, Ga 2p or Zn 2p shell and out of the cell, while the valence electrons relax, without spin, and the atoms and the other core electrons are held. That cost less the 1s level's depth is set against its mean over eight O, or two atoms of that metal, drawn at random from the perfect cell, and the difference is added to the initial-state shift. A defect's cell is aligned with the perfect one on the levels of the half of the atoms that lie furthest from the defect. The atoms described are any hydroxyl's O, the nearest metal to any H on metal and, where electrons are trapped, the nearby metal or pair of metals whose spheres gain most s electrons in r²SCAN. Beside an H, those must also match the metals that hold the electrons in our DFT code. If that leaves no O or no metal, the most changed one is added, which is that within 4 Å whose 1s level the defect moves most, up or down. In, Ga and Zn count as bonded to O within 2.65, 2.35 and 2.5 Å, and to H within 2.45, 2.2 and 2.25, and H to O within 1.3.", "film's_making": "The film is modelled by 6 cubic, periodic and stoichiometric cells of 150 atoms, with no surface and no hydrogen of their own. A learned potential cooled each from a melt, at 30 K/ps from 1,900 to 700 K, at no pressure. Most compositions were cooled more slowly, but those like this one then tend to crystallise. 2 more of this film's cells were dropped for beginning to crystallise. r²SCAN relaxed the cells to zero pressure, though a cube keeps a shear stress of about 1 GPa, and aged them: it put a vacancy (neutral, and +2) or a proton at each O, or a hydride beside each metal atom, relaxed, undid that and relaxed again, and kept any form that was over 0.04 eV lower with no O–O or metal–metal bond. A wider search can still find lower ones. A sputtered or ALD film isn't made so, and its structure may differ.", "known_errors": "An initial-state shift can have the wrong sign beside a defect: in our first 450 or so defects, r²SCAN's hole added 0.4 to 1.0 eV at a hydroxyl, and took 0.3 to 1.0 eV from a metal with trapped electrons, 0.2 ± 0.1 from a hydride's metal and 0.1 ± 0.2 from an O beside a vacancy. Beside a charged defect that was alone, with no free carriers, the shifts would be roughly 0.2 eV higher for each positive charge and lower for each negative one, which can be 100% of them, and that isn't added. The few drawn atoms leave the zero of the shifts with a hole unsure by about 0.04 eV, or 8% of a shift of 0.5 eV. In five defects' cells, a cutoff of 600 eV or four k-points moved r²SCAN's shifts by at most 0.01 eV, or 2% of their mean size. Between gases, such shifts were within about 5% of those of PySCF with all electrons, though each metal had only two or three gases. No larger cell was tried, and no second code has repeated a film.", "lab_check": "Against hydroxyls' measured O 1s shifts in eight crystalline hydroxides and oxyhydroxides, r²SCAN's were 14% (0.16 eV) off on average, mostly too small, which passes our bar of 25%. LAK's and HSE06's were 12% off. In amorphous InGaZnO₄, ZnGa₂O₄ and ZnAl₂O₄, seven separations of O 1s from a metal's line, less the same in that metal's own oxide, were 92% (0.23 eV) off in r²SCAN, which misses that bar, though the sources themselves scatter by 0.1 to 0.3 eV. The shifts of metal–metal bonds in GaSe and InSe had the right sign and were 33% too small, but are too few for a test. No shift at a vacancy or a hydride was checked.", "series": "XPS shifts: single H atoms in oxygen vacancies in amorphous In–Zn oxide (In:Zn = 1:5)", "cell": {"name": "cell 6, site 72", "atoms_with_no_defect": "In12 Zn60 O78", "side_Å": 12.22, "film's_density_g/cm³": 5.92}, "charge": "+1", "hydrogen_is": "H on metal", "metals_about_the_vacant_site_in_the_perfect_film": "In2Zn", "atoms_within_4_Å_of_the_defect_or_described_below,_by_their_numbers_in_this_cell,_xyz_in_Å": "the vacant site: 0.18 0.24 -0.45; H 149: 0.00 0.00 0.00; Zn 21: -1.44 0.81 0.53; In 2: 1.79 -0.82 0.34; In 8: -0.64 -1.00 -2.47; O 139: 0.86 -2.13 -1.36; O 144: -1.67 0.80 -2.43; O 137: 2.49 1.24 0.76; Zn 30: 1.16 2.67 0.60; O 91: -0.96 2.69 0.41; O 94: -1.33 0.45 2.51; Zn 62: -0.43 -2.91 -0.08; O 113: -1.47 -2.18 1.35; Zn 15: -0.40 -1.30 2.72; O 85: 1.30 -0.31 -3.31; O 108: 1.56 -1.15 2.46; O 127: -1.93 -2.17 -1.29; Zn 25: -3.02 -1.39 0.17; In 5: 1.72 1.69 -3.04; Zn 31: -1.37 3.11 -1.49; O 123: -3.39 0.52 0.17; O 109: 0.39 3.12 -2.45; O 78: 3.52 -0.89 -0.87; Zn 52: -0.43 2.06 3.17; Zn 28: 2.98 -1.27 -2.71; O 140: 3.46 1.87 -1.99", "atoms": [{"line": "O 1s of atom 139", "is": "the most changed O within 4 Å", "neighbours_(and_how_many_O_each_metal_has)": "Zn at 1.98 Å (4 O), Zn at 2.02 Å (4 O), In at 2.18 Å (5 O), In at 2.34 Å (5 O)", "from_the_defect_Å": 2.62, "in_the_perfect_film": "Zn at 1.95 Å (4 O), Zn at 1.96 Å (4 O), In at 2.22 Å (6 O), In at 2.44 Å (6 O)", "moved_from_there_Å": 0.16, "initial-state_shift_in_r²SCAN_eV": 0.06, "of_which_the_change_from_the_perfect_film_eV": 0.47, "shift_with_the_hole_eV": {"r²SCAN": -0.13, "LAK": -0.14, "HSE06": -0.11}}, {"line": "Zn 2p of atom 21", "is": "the nearest metal to an H on metal", "neighbours": "O at 1.94, 2.00 and 2.01 Å; H at 1.74 Å; nearest metal Zn at 2.74 Å", "from_the_defect_Å": 1.74, "in_the_perfect_film": "O at 1.94, 1.96, 2.02 and 2.04 Å; nearest metal Zn at 2.75 Å", "moved_from_there_Å": 0.07, "initial-state_shift_in_r²SCAN_eV": 0.58, "of_which_the_change_from_the_perfect_film_eV": 0.74, "shift_with_the_hole_eV": {"r²SCAN": 0.25, "LAK": 0.26, "HSE06": 0.27}}], "other_atoms_within_4_Å": {"columns": "the atom (and its neighbours), its distance from the defect in Å, its initial-state shift in r²SCAN, and the change in that from the perfect film, in eV", "rows": ["In 2 (5 O and 1 H, was 6 O) 2.00 0.50 0.49", "In 8 (5 O, was 6 O) 2.50 0.06 0.46", "O 144 (In2Zn, was In2Zn2) 2.77 -0.23 0.33", "O 137 (InZn3) 2.80 -0.36 0.28", "Zn 30 (4 O) 2.83 -0.04 0.09", "O 91 (Zn4) 2.84 0.20 0.31", "O 94 (InZn3) 2.87 0.30 0.07", "Zn 62 (4 O) 2.95 -0.20 0.05", "O 113 (Zn4) 2.96 -0.30 0.02", "Zn 15 (4 O) 3.04 -0.35 0.04", "O 85 (In2Zn2) 3.12 0.71 0.15", "O 108 (In2Zn2) 3.13 0.18 0.05", "O 127 (InZn3) 3.18 -0.48 0.09", "Zn 25 (4 O) 3.33 -0.04 0.03", "In 5 (4 O) 3.35 0.35 0.03", "Zn 31 (4 O, was 5 O) 3.43 -0.42 0.07", "O 123 (InZn3) 3.43 0.40 0.09", "O 109 (InZn3) 3.51 0.10 0.03", "O 78 (InZn3) 3.55 -0.05 0.07", "Zn 52 (4 O) 3.81 0.27 0.07", "Zn 28 (4 O) 3.90 -0.14 0.05", "O 140 (InZn3) 3.98 0.36 0.07"]}, "initial-state_shifts_in_r²SCAN_of_the_cell's_77_O": {"mean_change_from_the_perfect_film_of_the_13_within_4_Å_eV": 0.16, "greatest_eV": {"here": 0.71, "at_the_same_sites_in_the_perfect_film": 0.56}, "number_over_+0.8_eV": {"here": 0, "at_the_same_sites_in_the_perfect_film": 0}}, "rough_addition_to_the_shifts_beside_the_defect_if_it_were_alone,_with_no_background_or_free_carriers,_as_a_point_charge_in_the_film's_calculated_static_permittivity_eV": 0.23, "mean_seconds_for_one_hole_on_16_vCPUs,_with_the_last_two_starting_from_r²SCAN's_orbitals": {"the start in PBEsol": 208, "r²SCAN": 330, "LAK": 496, "HSE06": 2688}, "run_times": ["r²SCAN ground state, with core levels and field gradients, in VASP, 2 runs (150 atoms): 516 to 694 s each on 16 vCPUs (AMD EPYC).", "single points with a core hole in r²SCAN, then LAK, then HSE06, in VASP, 2 runs (150 atoms): 3,631 to 3,817 s each on 16 vCPUs (AMD EPYC).", "LAK ground state, with core levels and field gradients, in VASP (150 atoms): 414 s on 16 vCPUs (AMD EPYC).", "HSE06 ground state, with core levels and field gradients, in VASP (150 atoms): 2,327 s on 16 vCPUs (Intel Xeon)."]}